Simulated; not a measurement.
{"formula": "LaPtGe2", "space_group": "Cmcm", "property": "shifts of the vibrations at Γ with pressure", "method": {"name": "harmonic modes at Γ, from force constants by perturbation theory in r²SCAN, in cells with 2% less and more volume, with the shape and atoms relaxed", "program": "The DFT code, with our own scripts for the modes and their slopes", "known_error": "In our only test on a metal, Sb, the slope was nearly twice the measured one, while in 14 insulators without moments, half of 62 measured slopes, all under 10 cm⁻¹ per GPa, were met within 0.4."}, "notes": ["A Grüneisen parameter is −d ln ν/d ln V, and a slope is that times the frequency over the bulk modulus, both at zero pressure and 0 K.", "In our tests, two codes' Grüneisen parameters differed by up to 0.15 for lines above 170 cm⁻¹, and mostly by up to 0.4 for those from 90 to 150, and none under 90 was compared. For a line near 90 cm⁻¹ that pressure softens fast, they were −5.9 and −4.4.", "In our tests on 20 non-magnetic metals in r²SCAN, 1.5 times the k-points along each axis changed the highest line's Grüneisen parameter by 3% or less in 18, and by 10 and 14% in the other two.", "The k-points can move a metal's low modes far: in our tests a denser mesh raised one by half in one metal, and made a large imaginary one real in another.", "The values leave out spin–orbit coupling."], "caution": "Some of these results are doubtful; see the notes after them.", "values": {"highest_mode_slope_cm-1_per_GPa": 3.5, "highest_mode_gruneisen_parameter": 1.61, "least_gruneisen_parameter_of_modes_from_50_cm-1": 0.3, "modes": [{"frequency_cm-1": 51, "symmetry": "B1g", "allowed_in": "Raman", "gruneisen_parameter": 0.3, "slope_cm-1_per_GPa": 0.1, "kinetic_energy_and_motion": "Ge 89%"}, {"frequency_cm-1": 74, "symmetry": "B3u", "allowed_in": "infrared", "gruneisen_parameter": 1.7, "slope_cm-1_per_GPa": 1.2, "kinetic_energy_and_motion": "Ge 50%, Pt 33%, La 17%"}, {"frequency_cm-1": 78, "symmetry": "B1u", "allowed_in": "infrared", "gruneisen_parameter": 1.2, "slope_cm-1_per_GPa": 0.9, "kinetic_energy_and_motion": "Ge 59%, Pt 30%"}, {"frequency_cm-1": 85, "symmetry": "B1g", "allowed_in": "Raman", "gruneisen_parameter": 0.8, "slope_cm-1_per_GPa": 0.6, "kinetic_energy_and_motion": "Pt 82%"}, {"frequency_cm-1": 85, "symmetry": "B3g", "allowed_in": "Raman", "gruneisen_parameter": 0.8, "slope_cm-1_per_GPa": 0.6, "kinetic_energy_and_motion": "Pt 69%, La 20%"}, {"frequency_cm-1": 90, "symmetry": "B3g", "allowed_in": "Raman", "gruneisen_parameter": 2.1, "slope_cm-1_per_GPa": 1.8, "kinetic_energy_and_motion": "La 77%"}, {"frequency_cm-1": 101, "symmetry": "B1g", "allowed_in": "Raman", "gruneisen_parameter": 2.2, "slope_cm-1_per_GPa": 2.1, "kinetic_energy_and_motion": "La 85%"}, {"frequency_cm-1": 103, "symmetry": "Ag", "allowed_in": "Raman", "gruneisen_parameter": 1.6, "slope_cm-1_per_GPa": 1.6, "kinetic_energy_and_motion": "Pt 48%, La 46%"}, {"frequency_cm-1": 107, "symmetry": "B2u", "allowed_in": "infrared", "gruneisen_parameter": 1.6, "slope_cm-1_per_GPa": 1.7, "kinetic_energy_and_motion": "La 66%, Pt 29%"}, {"frequency_cm-1": 109, "symmetry": "Ag", "allowed_in": "Raman", "gruneisen_parameter": 1.7, "slope_cm-1_per_GPa": 1.8, "kinetic_energy_and_motion": "La 54%, Pt 44%"}, {"frequency_cm-1": 111, "symmetry": "B1u", "allowed_in": "infrared", "gruneisen_parameter": 2.2, "slope_cm-1_per_GPa": 2.3, "kinetic_energy_and_motion": "La 60%, Ge 35%"}, {"frequency_cm-1": 127, "symmetry": "B3u", "allowed_in": "infrared", "gruneisen_parameter": 2.4, "slope_cm-1_per_GPa": 2.8, "kinetic_energy_and_motion": "La 54%, Ge 43%"}, {"frequency_cm-1": 167, "symmetry": "Ag", "allowed_in": "Raman", "gruneisen_parameter": 1.2, "slope_cm-1_per_GPa": 2.0, "kinetic_energy_and_motion": "Ge 100%; stretches Pt–Ge"}, {"frequency_cm-1": 185, "symmetry": "B3g", "allowed_in": "Raman", "gruneisen_parameter": 2.67, "slope_cm-1_per_GPa": 4.7, "kinetic_energy_and_motion": "Ge 98%; stretches Ge–Ge"}, {"frequency_cm-1": 189, "symmetry": "B3u", "allowed_in": "infrared", "gruneisen_parameter": 2.02, "slope_cm-1_per_GPa": 3.6, "kinetic_energy_and_motion": "Ge 77%, Pt 23%; stretches Pt–Ge"}, {"frequency_cm-1": 194, "symmetry": "B1u", "allowed_in": "infrared", "gruneisen_parameter": 1.57, "slope_cm-1_per_GPa": 2.9, "kinetic_energy_and_motion": "Ge 76%, Pt 24%; stretches Pt–Ge"}, {"frequency_cm-1": 198, "symmetry": "B2u", "allowed_in": "infrared", "gruneisen_parameter": 1.69, "slope_cm-1_per_GPa": 3.2, "kinetic_energy_and_motion": "Ge 93%; stretches Pt–Ge"}, {"frequency_cm-1": 208, "symmetry": "B2u", "allowed_in": "infrared", "gruneisen_parameter": 1.51, "slope_cm-1_per_GPa": 3.0, "kinetic_energy_and_motion": "Ge 71%, Pt 24%; stretches Pt–Ge"}, {"frequency_cm-1": 217, "symmetry": "B1g", "allowed_in": "Raman", "gruneisen_parameter": 1.96, "slope_cm-1_per_GPa": 4.0, "kinetic_energy_and_motion": "Ge 81%, Pt 17%; stretches Pt–Ge"}, {"frequency_cm-1": 221, "symmetry": "B3g", "allowed_in": "Raman", "gruneisen_parameter": 1.67, "slope_cm-1_per_GPa": 3.5, "kinetic_energy_and_motion": "Ge 83%, Pt 15%; stretches Pt–Ge"}, {"frequency_cm-1": 231, "symmetry": "Ag", "allowed_in": "Raman", "gruneisen_parameter": 1.61, "slope_cm-1_per_GPa": 3.5, "kinetic_energy_and_motion": "Ge 92%; stretches Pt–Ge"}], "bulk_modulus_GPa": 105, "percent_change_of_axes_for_1_percent_of_volume": {"a": 0.43, "b": 0.24, "c": 0.33}}, "structure": {"cell": {"a": 4.43, "b": 17.271, "c": 4.431}, "sites": [["La", "4c", 0, 0.1086, 0.25], ["Pt", "4c", 0, 0.3203, 0.25], ["Ge", "4c", 0, 0.4635, 0.25], ["Ge", "4c", 0, 0.7499, 0.25]], "relaxed_in": "r²SCAN", "starting_structure": "a calculated one from the Open Quantum Materials Database"}, "ground_state": {"method": "r²SCAN", "program": "dft", "energy_above_hull_meV_per_atom": 0, "magnetic_order": "none"}, "notes_on_the_results": {"notes": ["If it's really a metal, free electrons largely hide the infrared lines.", "A separate calculation of its harmonic spectrum, by frozen waves, found no imaginary mode at its own wavevectors.", "The remaining notes are on the crystal's structure and ground state.", "Learned potentials relaxed some other structures of this formula and put them higher, and DFT didn't calculate them, so one may still be lower."]}, "run_times": {"this_property": ["r²SCAN relaxation in a fixed cell, 8 runs (8 atoms, 540 k-points): from 14 s (3 steps) to 24 s (4 steps) on 16 vCPUs (AMD EPYC), summing to 2.4 min.", "r²SCAN DFPT Γ-point phonons with their ground state, 3 runs (8 atoms, 540 k-points): 13 min each on 16 vCPUs (AMD EPYC), summing to 39 min.", "Together these used 11 vCPU-hours."]}}